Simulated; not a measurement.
{"formula": "Pd3Ag4Au4", "space_group": "Amm2", "property": "orbital make-up of the electronic states", "method": {"name": "r²SCAN, with Löwdin's projections of the states", "program": "our DFT code", "known_error": "In our tests on 61 crystals, our DFT code and VASP agreed within 0.05 eV on a centre and 1 point on a share nine times in ten, but another choice of orbitals often changes a share by 10 to 60% of itself, and typically moves a centre by 0.1 eV, or by 0.3 for an early metal's d and 0.7 for a metal's p."}, "notes": ["Our DFT code projects the states on free atoms' orbitals, made orthogonal by Löwdin's method, and our own script averages over energy, so counts and shares are approximate.", "A shell's centre is the mean energy of the middle 80% of its filled states, over all its element's atoms, and its marks are the means around their 10% and 90% points. Its count includes its share of the bonds, so a formally empty shell has one too.", "Energies are from the Fermi level, and states are counted down to −12 eV. A shell may have gaps between its marks, so its centre is a mean and needn't be a level. Weight in a distant band can pull a mark far out, and the centre too.", "Densities of states are of both spins, and are converged to about 5%, except beside narrow peaks and in dips. Those at the Fermi level are averaged over about 0.1 eV, so beside a steep edge they take in its tail.", "These states are calculated without spin–orbit coupling, which would split Au 5d."], "caution": "Some of these results are doubtful; see the notes after them.", "values": {"filled_shells": {"Pd 4d": {"electrons_per_atom": 9.5, "centre_eV": -2.07, "lower_mark_eV": -4.7, "upper_mark_eV": -0.9}, "Ag 4d": {"electrons_per_atom": 9.9, "centre_eV": -4.43, "lower_mark_eV": -5.8, "upper_mark_eV": -2.7}, "Au 5d": {"electrons_per_atom": 9.8, "centre_eV": -3.99, "lower_mark_eV": -5.7, "upper_mark_eV": -1.8}}, "states_at_the_fermi_level_per_eV_per_atom": 0.28, "mean_states_per_eV_per_atom_in_ranges_from_the_fermi_level": {"−1.5 to 0 eV": 1.0, "−0.3 to 0 eV": 0.27, "0 to 0.3 eV": 0.28, "0 to 1.5 eV": 0.26}, "shares_at_the_fermi_level_percent": {"Pd 4d": 31, "Au 5d": 9, "Ag 4d": 6, "the rest": 54}, "states_at_the_fermi_level_per_eV_per_atom_of_its_element": {"Pd 4d": 0.32, "Ag 4d": 0.046, "Au 5d": 0.073}}, "structure": {"cell": {"a": 8.038, "b": 4.019, "c": 11.952}, "sites": [["Pd", "2a", 0, 0, 0], ["Pd", "4c", 0.2552, 0, 0.1623], ["Ag", "2a", 0, 0, 0.3312], ["Ag", "2b", 0.5, 0, 0.3345], ["Ag", "4c", 0.255, 0, 0.8328], ["Au", "2a", 0, 0, 0.6642], ["Au", "2b", 0.5, 0, 0.6592], ["Au", "4c", 0.2532, 0, 0.4983]], "relaxed_in": "r²SCAN", "starting_structure": "a calculated one from the Alexandria database"}, "ground_state": {"method": "r²SCAN", "program": "our DFT code", "energy_above_hull_meV_per_atom": 75, "magnetic_order": "none"}, "notes_on_the_results": {"notes": ["Within 1.5 eV of the Fermi level the density of states, per eV and atom and averaged over about 0.1 eV, is highest (1.90) at the lower end of that range. Within 1.5 eV of the Fermi level it is lowest (0.24) at +1.15 eV.", "The rest of the states lies in shells that aren't named, such as most elements' outer s, or in no orbital, as between the atoms. At the Fermi level it is so large that the named shells are a poor description. Most metals' empty p shells aren't projected on, so their neighbours' counts and shares take in part of that weight.", "The remaining notes are on the crystal's structure and ground state.", "Another structure of this formula, one from Alexandria in space group C2/m, lies 64 meV per atom below the crystal."]}, "run_times": {"this_property": ["Our DFT code, r²SCAN single point with density of states (11 atoms, 405 k-points, 2,312-point k-mesh for the density of states): 59 s on 16 vCPUs (AMD EPYC)."]}}